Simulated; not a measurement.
{"formula": "Hf3SnO8", "space_group": "P2", "property": "surface energy and band edges", "of": {"face": "(0 1 1)", "terminations": ["O, with Sn at 0.39 Å beneath it as cut", "O, with Hf at 0.46 Å, O at 0.59 Å, O at 0.83 Å, Hf at 1.01 Å, O at 1.43 Å, O at 1.94 Å and Hf at 2.38 Å beneath it as cut"]}, "method": {"name": "r²SCAN on a slab", "program": "dft"}, "notes": ["The cut breaks 10.6 Hf–O (2.02 to 2.17 Å) and 5.3 Sn–O (2.06 to 2.13 Å) bonds per nm², for the two new faces together.", "The slab's two sides differ, so its energy and stress are their means, and any pair of numbers is in the order of the terminations.", "The slab is bare and stoichiometric. A learned potential (PET-OMat) chose its cut.", "The values leave out spin–orbit coupling.", "The remaining notes are on the crystal's structure and ground state.", "The gap in r²SCAN is typically 20 to 30% too narrow, by our tests."], "caution": "Some of these results are doubtful; see the notes after them.", "structure": {"cell": {"a": 4.882, "b": 5.728, "c": 5.217, "beta": 90.51}, "sites": [["Hf", "1a", 0, 0, 0], ["Hf", "1b", 0, 0.6424, 0.5], ["Hf", "1c", 0.5, 0.4998, 0], ["Sn", "1d", 0.5, 0.1474, 0.5], ["O", "2e", 0.2208, 0.7115, 0.83], ["O", "2e", 0.231, 0.9239, 0.329], ["O", "2e", 0.2729, 0.4225, 0.3251], ["O", "2e", 0.2752, 0.2105, 0.8249]], "relaxed_in": "r²SCAN", "starting_structure": "a calculated one from the Materials Project", "slab": {"atoms": 60, "thickness_A": 19.3, "surface_cell": {"a": 4.88, "b": 7.75, "gamma": 90.3}}}, "values": {"mean_surface_energy_J_per_m2": null, "ionisation_energy_eV": null, "electron_affinity_eV": null}, "ground_state": {"method": "r²SCAN", "program": "dft", "energy_above_hull_meV_per_atom": 34, "magnetic_order": "none"}, "notes_on_the_results": {"notes": ["As cut, the slab has an electric field inside, from a polar cut or from charge that passes between its sides, and it wasn't relaxed. Another termination of this face needn't have one. Such a field tilts a slab's levels, and makes its energy depend on its thickness. So its figures are unreliable, and none is given as a value."], "on_the_method": {"known_error": "None applies, since it gives no value."}}, "run_times": {"this_property": ["The learned potential PET-OMat, first guess at the structure, which DFT may not use (12 atoms): 9 s on 4 vCPUs (AMD EPYC).", "The learned potential PET-OMat, screening and relaxations of candidate slabs, 5 runs (at most 128 atoms): from 1.7 min (1 face) to 7.6 min (13 faces) on 16 vCPUs (AMD EPYC), summing to 17 min.", "r²SCAN single point, 6 runs: from 19 s (24 atoms, 20 k-points, cell with vacuum) to 6.8 min (60 atoms, 88 k-points, cell with vacuum) on 16 vCPUs, summing to 14 min.", "r²SCAN single point, 8 runs: from 10 s (12 atoms, 100 k-points) to 5.6 min (60 atoms, 12 k-points, cell with vacuum) on 4 vCPUs, summing to 13 min.", "r²SCAN single point, 6 runs: from 24 s (36 atoms, 20 k-points, cell with vacuum) to 2.3 min (60 atoms, 84 k-points, cell with vacuum) on 16 vCPUs (AMD EPYC), summing to 5.2 min.", "r²SCAN single point (24 atoms, 9 k-points, cell with vacuum): 27 s on 4 vCPUs (AMD EPYC).", "r²SCAN relaxation in a fixed cell (24 atoms, 12 k-points, cell with vacuum, 5 steps): 30 s on 16 vCPUs (AMD EPYC).", "r²SCAN relaxation in a fixed cell (36 atoms, 12 k-points, cell with vacuum, 7 steps): 31 s on 16 vCPUs (AMD EPYC).", "r²SCAN single point with band energies (36 atoms, 20 k-points, bands at 38 k-points, cell with vacuum): 1.9 min on 16 vCPUs (AMD EPYC).", "r²SCAN single point with band energies (12 atoms, 36 k-points, bands at 1 k-point): 8 s on 4 vCPUs (AMD EPYC).", "HSE06 single point with band energies (12 atoms, 36 k-points, bands at 2 k-points): 15 s on 16 vCPUs (AMD EPYC).", "HSE06 single point (24 atoms, 9 k-points, cell with vacuum): 36 s on 16 vCPUs (AMD EPYC).", "r²SCAN single point with band energies (12 atoms, 54 k-points, bands at 1 k-point): 14 s on 4 vCPUs (Intel Xeon Platinum 8175M).", "Together these used 12 vCPU-hours.", "These runs were for 7 cuts of its faces together."]}}